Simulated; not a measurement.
{"formula": "C4H3KO4", "space_group": "Pbcm", "property": "point defect", "of": {"defect": "C vacancy", "site": ["C", "8e", 0.4155, 0.5088, 0.2079]}, "method": {"name": "r²SCAN+rVV10 supercell at one k-point, searched from several starting structures in PBEsol, corrected for its size, and set against HSE06's band edges", "program": "VASP 6.6.1, with our DFT code for the band edges and the permittivity, and pydefect 0.10.1 for the correction"}, "notes": ["Only the nearest neighbours are listed, so longer bonds may be left out.", "The remaining notes are on the crystal's structure and ground state.", "The gap in r²SCAN+rVV10 is typically 20 to 30% too narrow, by our tests."], "caution": "Some of these results are doubtful; see the notes after them.", "structure": {"cell": {"a": 4.429, "b": 7.643, "c": 15.886}, "sites": [["K", "4c", 0.2408, 0.25, 0], ["H", "4d", 0.0002, 0.7077, 0.25], ["H", "8e", 0.4145, 0.5697, 0.6765], ["C", "8e", 0.2177, 0.6027, 0.1474], ["C", "8e", 0.4155, 0.5088, 0.2079], ["O", "8e", 0.0079, 0.7058, 0.1746], ["O", "8e", 0.2643, 0.5802, 0.0711]], "relaxed_in": "r²SCAN+rVV10", "starting_structure": "a measured one from the Crystallography Open Database"}, "values": {"stable_charges": null, "transition_levels": null, "formation_energy_with_fermi_level_at_valence_band_top_eV": null, "formation_energy_with_fermi_level_in_mid_gap_eV": null}, "ground_state": {"method": "r²SCAN+rVV10", "program": "our DFT code", "energy_above_hull_meV_per_atom": 183, "magnetic_order": "none"}, "notes_on_the_results": {"notes": ["By its imaginary polar vibration the perfect crystal would distort at 0 K, and these numbers are for the undistorted form.", "Charges from +2 to −2 were calculated, in a supercell of 96 atoms whose images lie 8.8 Å apart. There, at one mean-value k-point, away from Γ, VASP relaxed nine defect structures with PBEsol, and then, with r²SCAN+rVV10, the best at each charge that the defect held. A relaxation stops, often at its first step in the second functional, once it is predicted to gain under 4 meV more in the first or 8 meV in the second, and that gain is counted. One that runs out of steps may have up to 50 meV left. The size correction (after Kumagai and Oba) uses a static permittivity taken as 3 to over 200 by axis. In our DFT code's perturbation theory with r²SCAN a polar vibration is imaginary, at 267i cm⁻¹, so the crystal has no static permittivity of its own, and that vibration is taken as real and very soft. Of two sites it is on the one that is lowest at a charge of 0, by 4.02 eV in PBEsol. Its other charges were started only there, and on another site its levels may differ.", "In our DFT code's perturbation theory with r²SCAN a polar vibration at Γ is imaginary, at 267i cm⁻¹, so the crystal would distort, unless zero-point motion or heat holds it. The numbers below are for its undistorted form, and may include some of that distortion's gain. Any correction for the cell's size uses a stand-in for its permittivity. So they are printed only as calculated, and, whatever is said below, none counts as a value.", "The band edges are HSE06's, by our DFT code, 4.7 eV apart. Aligned by the mean electrostatic potential, HSE06's valence-band top lies 0.87 eV below r²SCAN+rVV10's, and its conduction-band bottom 0.48 eV above r²SCAN+rVV10's, whose gap is 3.37 eV with the supercell's settings. Unless it is said below, a deep level stays put while those edges move, so its depth changes by that edge's shift.", "As the Fermi level rises through the gap, the defect's charge goes from +2 to 0. (+2/0) lies 1.69 eV above the valence-band top and 3.04 eV below the conduction-band bottom. It takes more than one electron at once (negative U), and there the charge +1 lies 0.72 eV higher. No negative state was found to be stable in the gap.", "At a charge of 0, one H atom nearby moves 1.9 Å, into the empty site, and then has 1 C at 1.10 Å, while one other H atom moves 1.4 Å towards the site, and 3 atoms have between them formed 1 C–H bond of 1.10 Å and 1 C–C bond of 1.52 Å. At a charge of +2, one H atom nearby moves 1.8 Å, into the empty site, and then has 1 C at 1.09 Å, while one other H atom moves 1.3 Å towards the site, and 3 atoms have between them formed 1 C–H bond of 1.09 Å and 1 C–O bond of 1.46 Å.", "Formation energy: −0.93 eV with the Fermi level in mid-gap (−4.30 eV at the valence-band top and −0.93 eV at the conduction-band bottom), with a chemical potential, counted from the element at 0 K, of 0.00 eV for C, in equilibrium with elemental C, solid H₂O from the Materials Project and solid CO₂ from the Materials Project. By these energies the crystal can't form from H₂ and O₂ at 1000 K and 1 bar (−0.71 eV for H and −1.10 eV for O), so, of the growths that its competing phases allow, the one that needs the least of those gases is taken, whether or not it is the best. Where the energy is below zero, the defect would form until it had moved the Fermi level. These energies put the crystal 183 meV per atom above its competing phases of other formulas, so it is taken as level with them, which narrows the chemical potentials' range or fixes them."], "on_the_method": {"known_error": "This sort of defect wasn't checked systematically, but donors' levels deeper than 0.1 eV were 0.4 eV from measured ones on average, and anion vacancies' 0.6 eV; formation energies were 0.5 eV off for Schottky and Frenkel pairs, nearly all in halides, and a like calculation of neutral oxygen vacancies was 0.8 eV off."}}, "run_times": {"this_property": ["Our DFT code, r²SCAN single point (48 atoms, 16 k-points): 27 s on 4 vCPUs (AMD EPYC).", "Our DFT code, r²SCAN single point (48 atoms, 80 k-points): 20 s on 16 vCPUs (AMD EPYC).", "Our DFT code, r²SCAN single point with band energies, 2 runs (48 atoms, 16 k-points): 8 s (bands at 8 k-points) and 16 s (bands at 31 k-points) on 16 vCPUs (AMD EPYC).", "Our DFT code, HSE06 single point with band energies (48 atoms, 18 k-points, bands at 2 k-points): 2.4 min on 16 vCPUs (AMD EPYC).", "Our DFT code, r²SCAN single point with band energies (48 atoms, 32 k-points, bands at 4 k-points): 8 s on 16 vCPUs (AMD EPYC).", "Our DFT code, r²SCAN DFPT Γ-point phonons, permittivity and Born charges with their ground state (48 atoms, 16 k-points, further k-points of its own for the field's response): 49 s on 16 vCPUs (AMD EPYC).", "pydefect, finite-size charge corrections, 9 runs: 7 to 11 s each on 4 vCPUs, summing to 76 s.", "Its runs, timed or not, include those on the perfect crystal, and any on an element, but not those behind its hull of competing phases."]}}